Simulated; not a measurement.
{"formula": "C28H26N4O8", "space_group": "P-1", "property": "refractive index and optical absorption", "method": {"name": "r²SCAN+rVV10 by independent particles, moved to HSE06's gap, without excitons, local fields, phonons or spin–orbit coupling", "program": "dft", "known_error": "In our tests on three crystals of molecules or rare-gas atoms the refractive index was 6 to 9% too high, partly because their relaxed cells are denser than the measured ones."}, "notes": ["Local fields, which are strong in a molecule or a molecular ion, would lower the index most along its bonds, and can halve the birefringence, though they hardly changed a carbonate's.", "The onsets rest on HSE06's gap, which is too narrow in such crystals, and leave out excitons, which lower a real edge and so take back much of that error, or reverse it. In our two tests, that gap lay 0.3 and 0.4 eV above the measured edge of absorption.", "Coordinates of k are in the reciprocal axes of the conventional cell.", "The remaining notes are on the crystal's structure and ground state.", "In a crystal of molecules, the gap in r²SCAN+rVV10 was typically 35 to 45% narrower than by G₀W₀ in our tests."], "caution": "The crystal's structure or ground state is in some doubt; see the notes after the results.", "values": {"refractive_index_at_long_wavelengths": 1.76, "electronic_permittivity": 3.09, "refractive_index_at_589_nm": 1.8, "refractive_index_at_589_nm_by_polarisation": {"at 32° from a": 1.51, "at 23° from c": 1.89, "at 60° from b": 1.96}, "birefringence_at_long_wavelengths": 0.397, "birefringence_at_589_nm": 0.446, "abbe_number": 25, "onset_of_direct_absorption_at_1_per_μm_eV": 4.26, "onset_above_band_gap_eV": 0.05, "onset_of_direct_absorption_at_10_per_μm_eV": 4.77, "direct_absorption_at_589_nm_per_μm": 0, "efficiency_of_an_ideal_solar_cell_0.5_μm_thick_by_direct_absorption_percent": 0.0}, "structure": {"cell": {"a": 6.977, "b": 8.477, "c": 11.281, "alpha": 99.88, "beta": 104.9, "gamma": 109.41}, "sites": [["C", "2i", -0.0022, 0.2806, 0.1344], ["C", "2i", 0.0147, 0.7539, 0.9937], ["C", "2i", 0.0232, 0.2143, 0.4481], ["C", "2i", 0.0808, 0.9582, 0.5252], ["C", "2i", 0.1345, 0.3714, 0.5638], ["C", "2i", 0.1412, 0.367, 0.9735], ["C", "2i", 0.1583, 0.4314, 0.2224], ["C", "2i", 0.1863, 0.9121, 0.0902], ["C", "2i", 0.2281, 0.9302, 0.2208], ["C", "2i", 0.2607, 0.0871, 0.6455], ["C", "2i", 0.2963, 0.514, 0.068], ["C", "2i", 0.3135, 0.0495, 0.0545], ["C", "2i", 0.3899, 0.081, 0.3081], ["C", "2i", 0.4714, 0.1955, 0.1487], ["H", "2i", 0.1025, 0.7598, 0.6163], ["H", "2i", 0.1148, 0.8085, 0.833], ["H", "2i", 0.1367, 0.2094, 0.3982], ["H", "2i", 0.1533, 0.9363, 0.4522], ["H", "2i", 0.1448, 0.3475, 0.8768], ["H", "2i", 0.1374, 0.8285, 0.2553], ["H", "2i", 0.1724, 0.4636, 0.3223], ["H", "2i", 0.2888, 0.0473, 0.9553], ["H", "2i", 0.3398, 0.6138, 0.6186], ["H", "2i", 0.421, 0.6116, 0.048], ["H", "2i", 0.4271, 0.1004, 0.4104], ["H", "2i", 0.428, 0.6942, 0.8744], ["H", "2i", 0.5263, 0.2988, 0.7035], ["O", "2i", 0.1084, 0.3748, 0.6671], ["O", "2i", 0.2583, 0.5072, 0.5382], ["O", "2i", 0.2619, 0.0841, 0.7536], ["O", "2i", 0.4133, 0.2006, 0.6191], ["N", "2i", 0.3047, 0.5464, 0.1897], ["N", "2i", 0.4907, 0.788, 0.7268]], "relaxed_in": "r²SCAN+rVV10", "starting_structure": "a measured one from the Crystallography Open Database"}, "ground_state": {"method": "r²SCAN+rVV10", "program": "dft", "energy_above_hull_meV_per_atom": 187, "magnetic_order": "none"}, "notes_on_the_results": {"notes": ["Every transition is moved up by 1.15 eV, which makes the least direct gap 4.25 eV, as in HSE06. The band gap in HSE06 is 4.21 eV, and without phonons nothing is absorbed between the two.", "The transition across r²SCAN+rVV10's least direct gap, at the zone-boundary point k = (0, 0, 0.5), is weak: its Kane energy 2|p|²/m is 0.04 eV, as a mean over polarisations. The first transition at that point whose mean Kane energy is 1 eV or more lies 0.91 eV higher.", "Some polarisation reaches 1 per μm at 4.25 eV, and at 4.64 eV all of them do, a spread of 0.39 eV. The first polarisation lies nearly perpendicular to the ab plane and the last at 24° from b, 80° apart. In between, the strongest absorption falls back to 0.61 per μm, at 4.36 eV.", "Up to 11 eV, the mean ε₂, smoothed by 0.1 eV, has peaks of 4.2 at 5.3 eV, 2.8 at 7.1 eV and 2.3 at 8.4 eV.", "The remaining notes are on the crystal's structure and ground state.", "Its volume ends 8% smaller and its cell's a ends 6% shorter than in the measured structure from which it began. The calculation leaves out thermal and zero-point expansion."]}, "run_times": {"this_property": ["HSE06 single point with band energies (66 atoms, 12 k-points, bands at 7 k-points): 37 s on 16 vCPUs (Intel Xeon).", "r²SCAN+rVV10 single point with independent-particle optics (66 atoms, 36 k-points, 252 bands, k·p interpolation between the k-points): 66 s on 16 vCPUs (AMD EPYC).", "r²SCAN+rVV10 single point with independent-particle optics (66 atoms, 36 k-points, 1 k-point for the optics, 90 empty bands): 35 s on 16 vCPUs (AMD EPYC).", "Together these used 37 vCPU-minutes."]}}